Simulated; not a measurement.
{"material": "amorphous SiO₂/largely crystalline HfO₂ with an oxide layer of 50% Be and 50% Ce", "family": "dipole layers between amorphous silica and largely crystalline hafnia", "design": {"dopant": "Be", "codopant": "Ce", "share": 50}, "added_cations_1e14_per_cm2": {"Be": 3.63, "Ce": 3.63}, "method": "Learned potentials made this structure. NEP89 quenched the two films, and PET-MAD relaxed them, and then, with every mass set to 25 u, melted the middle of the stack at 5000 K, held it at 3200 K for 4.5 ps, cooled it to 1400 K in 9 ps and then to 100 K, and relaxed it. r²SCAN in our DFT code at 500 eV (PAW, Γ point, dipole correction) then relaxed it for up to 12 steps, towards 0.12 eV/Å. Atoms tagged 0 stayed where the potentials put them, and those tagged 2 moved as one body. The undoped stacks' and crystalline oxides' values were calculated beforehand in our DFT code, with the same PAW files. A threshold shift is the vacuum step of a blank, which is the same stack with a layer of HfO₂, less this stack's.", "check_against_measurements": {"summary": "This method missed its check against measured shifts twice. At first, against the stack with no layer, only three of La, Al, Y, Mg and Sc had the right sign, where four were asked. The blank was brought in after that, and Ti, Ta, Sr and three lanthanides were tried, the last with Y standing in for them in the melt. Differences between layers were then 0.32 V off (root mean square), where 0.25 was allowed and predicting no change gives 0.44. Against the blank, ten of the 11 shifts were too negative, and two of the three measured as positive weren't reproduced. The most negative shift was about twice the largest reported for it, and for the four new elements with negative measured shifts, differences were no better than predicting none. So the check supports a large change's direction, and not its size. Most measured doses are unknown, and two values are inferred from abstracts. The other elements, and the gap, thickness and energy, are unchecked.", "properties": {"threshold shift": {"bar": "missed, with differences between layers 0.32 V off, where 0.25 was allowed and predicting no change gives 0.44, and two of three measured positive shifts not reproduced", "least_change_taken_as_resolved": "0.75 V"}}}, "limits": "There is no silicon channel, gate metal or fixed charge, and the layer was put at the interface by hand. The potentials have no explicit long-range electrostatics. PET-MAD's energies favour large dipoles more than r²SCAN's do, so it probably exaggerates differences between layers. The slab's free faces can set its gap. The melt's height is fixed by an assumed volume for each oxide, which the added thickness mostly repeats.", "zero_of_the_shifts": "The blank only adds HfO₂ to HfO₂, which should shift nothing, yet its vacuum step lies 0.26 ± 0.05 V from that of the stack with no layer, for an unknown cause. So the zero of these shifts is unsure by about that much, and those from the blank were mostly more negative than the measured ones.", "cells": 125, "threshold_shift_V": {"mean": -0.338, "standard_error": 0.061}, "added_thickness_angstrom": {"mean": 2.031, "standard_error": 0.021}, "slab_gap_r2SCAN_plus_HSE06_opening_eV": {"mean": 2.694, "standard_error": 0.042}, "energy_per_cation_from_crystalline_oxide_eV": {"mean": 0.513, "standard_error": 0.034}, "single_cells_shifts_V": [0.62, 0.12, -0.93, 0.33, -0.85, 0.4, 0.45, -1.57, 0.37, -0.98, 0.16, 0.36, -0.53, -0.02, -0.39, -0.8, -1.2, 0.19, -0.56, -0.77, -0.85, -0.37, -0.01, 0.82, 0.44, -0.98, 0.04, -0.69, -0.06, 0.45, -1.19, -1.21, -0.16, -0.26, -1.55, -0.95, -0.63, -0.52, -0.66, 0.39, 0.51, -0.34, -1.17, -0.98, 0.63, 1.22, 1.43, -0.36, 1.45, -1.31, 0.22, -0.02, 0.24, 0.21, -0.87, -1.23, 1.07, -0.82, -0.93, 0.0, -0.64, 0.23, 0.06, -0.39, -0.41, -0.58, -1.14, -0.06, -0.31, -0.32, -0.12, -1.22, -0.52, -1.41, -0.85, -0.15, -1.05, -0.88, -1.22, 0.44, -1.43, -0.22, -0.39, -0.14, -0.25, 0.47, -0.51, 0.12, -0.9, -0.7, -0.35, 0.46, -0.3, -0.25, -0.86, -0.15, -0.51, -1.14, -0.97, -0.12, 0.08, 0.53, 0.56, -0.15, -1.16, -0.31, -0.98, -0.24, -2.32, -0.58, -0.39, 0.62, -0.32, -0.55, -0.03, -0.85, 0.16, 0.35, -0.12, -0.61, -1.58, -0.98, 0.49, 0.66, -1.17], "report": "Means over 125 cells, each ± its standard error. Learned potentials melted, quenched and relaxed them, and r²SCAN relaxed their middles further.\nLeft out: 3 because the gap was under 0.2 eV.\nThreshold shift from the blank: −0.34 ± 0.06 V. Single cells scatter by 0.68 V, with quartiles of −0.86, −0.34 and +0.16 V.\nThat is a dipole of −0.12 ± 0.02 D for each added cation, counted positive where the hafnia's side is positive.\nFrom the stack with no layer, the shift would be −0.09 ± 0.07 V. The check against measurements didn't settle which zero is better.\nFormal ionic charges on the same atoms, with no electronic screening, would give −1.77 ± 0.34 V from the blank.\nIn 4 of the cells, HSE06 at fixed atoms moves the shift by −0.02 ± 0.03 V. That isn't included.\nNo measured shift was compared for Be.\nNo measured shift was compared for Ce.\nBe: effective coordination number 3.3, with Be–O bonds of 1.58 Å. Of its oxygens, 45% also bind Si and 53% Hf. Its depths have a standard deviation of 2.2 Å.\nCe: effective coordination number 4.7, with Ce–O bonds of 2.22 Å. Of its oxygens, 42% also bind Si and 57% Hf. Its depths have a standard deviation of 1.9 Å.\nAgainst the stack with no layer, Si–O–Si bridges change by −3.3 ± 0.2 a cell, and oxygens on just one Si by +6.7 ± 0.5. Against the blank, whose HfO₂ itself opens about two bridges, they change by −1.2 ± 0.2 and +2.6 ± 0.4.\nThickness added to the stack with no layer: +2.03 ± 0.02 Å. The melt was held 2.02 Å taller, by an assumed 27.8 Å³ for each added cation with its oxygen, so this thickness mostly repeats an input.\nGap of the whole slab: 2.69 ± 0.04 eV, against 5.09 in the blank. It is r²SCAN's mean of 1.18 eV, plus the 1.52 eV that HSE06 adds in 4 of the cells.\nIn r²SCAN the highest filled state lies 93% on O, with 39% in the two unmelted outer layers. In r²SCAN the lowest empty state lies 96% on Ce, with 0% in the two unmelted outer layers. A state's shares are as our DFT code divides it among the atoms, and another division would give other shares.\nEnergy to take in a cation from BeO (space group 186, relaxed in r²SCAN in VASP) and CeO₂ (space group 225, relaxed in r²SCAN in VASP): +0.51 ± 0.03 eV. It includes what the fast quench leaves in the glass.\nr²SCAN's root mean square force on the melted atoms was 0.25 eV/Å before it relaxed them. The largest force left in a cell has a median of 0.10 eV/Å, and is at most 0.83.", "run_times": ["melt and quench of 2 cells with the learned potential PET-MAD, 64 runs (164 atoms): 2,115 to 5,025 s each on 4 vCPUs (AMD EPYC, Intel Xeon).", "r²SCAN relaxation in our DFT code, 128 runs (164 atoms): 393 to 2,494 s each on 16 vCPUs (AMD EPYC, Intel Xeon).", "HSE06 single point in our DFT code, 4 runs (164 atoms): 397 to 763 s each on 16 vCPUs (AMD EPYC)."]}